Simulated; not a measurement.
{"formula": "CsAu3S2", "space_group": "P-3m1", "property": "lattice thermal conductivity", "of": {"temperature_K": 300}, "method": {"name": "the phonons' Boltzmann equation with three-phonon, four-phonon and isotope scattering, and wave-like tunnelling between branches, on forces from r²SCAN+rVV10", "program": "Our DFT code, phono3py 4.13 and FourPhonon 1.3, with our own scripts for the force constants", "known_error": "In our test of r²SCAN near 300 K on 44 crystals that are bonded in three dimensions, it lay typically 13% above single crystals' measured values and 50% above polycrystals', and one in ten was off by a factor of 2."}, "notes": ["The conductivity is a mean over directions, for the perfect lattice as it is at 0 K, whether or not that survives to this temperature.", "The force constants were fitted to the forces in 124 randomly displaced supercells, with Born charges found by perturbation theory in our DFT code with r²SCAN.", "The strongest bonds set the cubic forces' share, which says little of a loosely held atom.", "The carriers' medians are weighted by the heat that each mode carries, and that of the free path needn't be the product of the other two. These medians follow whichever modes still carry the heat, so more scattering can raise them.", "Branches are counted from the lowest at each wavevector.", "The phonons' mesh has 1,815 wavevectors, and a listed mode's share of the heat is that of all its equivalent wavevectors together. The modes nearest Γ also stand for the longer waves that the mesh misses, so their shares, and those of the lowest frequencies, depend on the mesh. The four-phonon rates are sampled at random, so the lifetime and share of a mode that is scattered mostly that way can be far off.", "Tunnelling between branches is in the conductivity, and is left out of the shares of the heat and of the medians.", "Wavevectors q are in the reciprocal axes of the conventional cell.", "The values leave out spin–orbit coupling.", "The remaining notes are on the crystal's structure and ground state.", "The gap in r²SCAN+rVV10 is typically 20 to 30% too narrow, by our tests.", "With spin–orbit coupling a gap in r²SCAN+rVV10 is usually too narrow, so it needn't be nearer the real one than the gap without."], "caution": "The crystal's structure or ground state is in some doubt; see the notes after the results.", "values": {"conductivity_W_per_m_K": 0.66, "conductivity_by_axis_W_per_m_K": {"a": 0.76, "b": 0.76, "c": 0.44}, "isotopically_pure_conductivity_W_per_m_K": 0.66, "conductivity_in_100_nm_grains_W_per_m_K": 0.59, "conductivity_by_axis_within_one_100_nm_grain_W_per_m_K": {"a": 0.7, "b": 0.7, "c": 0.37}, "frequency_below_which_heat_is_carried_in_100_nm_grains_cm-1": {"50%": 24, "90%": 70}, "percent_of_heat_by_the_lowest_three_branches_in_100_nm_grains": 72, "lattice_thermal_diffusivity_mm2_per_s": 0.47, "isochoric_heat_capacity_MJ_per_m3_K": 1.4, "heat_carriers": {"median_free_path_nm": 8.0, "median_speed_km_per_s": 0.96, "median_lifetime_ps": 7.4, "percent_of_heat_capacity_that_carries_half_the_heat": 3.1}, "frequency_below_which_heat_is_carried_cm-1": {"50%": 23, "90%": 70}, "percent_of_heat_by_frequency_cm-1": {"0 to 10": 9, "10 to 20": 31, "20 to 30": 27, "30 to 40": 7, "40 to 50": 4, "50 to 60": 4, "60 to 70": 8, "70 to 80": 6, "over 80": 3}, "percent_of_heat_by_branch": {"1": 26, "2": 25, "3": 24, "4": 2, "5": 2, "6": 1, "7 to 18": 20}, "modes_that_carry_the_most_heat": [{"branch": 3, "at": "q = (1/11, 0, 1/15)", "equivalent_wavevectors": 6, "frequency_cm-1": 13, "speed_km_per_s": 1.8, "lifetime_ps": 30, "percent_of_heat": 2.1}, {"branch": 3, "at": "q = (1/11, 0, 0)", "equivalent_wavevectors": 6, "frequency_cm-1": 11, "speed_km_per_s": 2.1, "lifetime_ps": 16, "percent_of_heat": 1.9}, {"branch": 3, "at": "q = (0, 1/11, 1/15)", "equivalent_wavevectors": 6, "frequency_cm-1": 15, "speed_km_per_s": 2.0, "lifetime_ps": 16, "percent_of_heat": 1.5}, {"branch": 3, "at": "q = (0, 0, 1/15)", "equivalent_wavevectors": 2, "frequency_cm-1": 7, "speed_km_per_s": 1.5, "lifetime_ps": 76, "percent_of_heat": 1.3}, {"branch": 2, "at": "q = (1/11, 0, 0)", "equivalent_wavevectors": 6, "frequency_cm-1": 7, "speed_km_per_s": 1.3, "lifetime_ps": 24, "percent_of_heat": 1.0}, {"branch": 3, "at": "q = (1/11, 1/11, 1/15)", "equivalent_wavevectors": 12, "frequency_cm-1": 21, "speed_km_per_s": 1.8, "lifetime_ps": 8.3, "percent_of_heat": 1.0}, {"branch": 2, "at": "q = (1/11, 1/11, 2/15)", "equivalent_wavevectors": 12, "frequency_cm-1": 13, "speed_km_per_s": 1.4, "lifetime_ps": 16, "percent_of_heat": 1.0}, {"branch": 3, "at": "q = (1/11, 0, 2/15)", "equivalent_wavevectors": 6, "frequency_cm-1": 18, "speed_km_per_s": 1.6, "lifetime_ps": 20, "percent_of_heat": 0.9}], "heat_capacity_weighted_anharmonic_linewidth_percent_of_frequency": 3.0, "that_linewidth_without_four_phonon_scattering_percent": 1.8, "cubic_forces_at_classical_thermal_displacements_percent_of_harmonic": 23, "four_phonon_percent_of_heat_carrying_phonons_scattering": 27, "tunnelling_percent_of_conductivity": 11}, "structure": {"cell": {"a": 6.218, "c": 4.984}, "sites": [["Cs", "1a", 0, 0, 0], ["Au", "3f", 0.5, 0, 0.5], ["S", "2d", "1/3", "2/3", 0.2021]], "relaxed_in": "r²SCAN+rVV10", "starting_structure": "a measured one from the Crystallography Open Database"}, "ground_state": {"method": "r²SCAN+rVV10", "program": "our DFT code", "energy_above_hull_meV_per_atom": 0, "magnetic_order": "none"}, "repeats": [{"of": "the phonons' Boltzmann equation", "report": ["Lattice thermal conductivity at 300 K: 0.67 W/(m K), as a mean over directions. phono3py solved the phonons' Boltzmann equation with three-phonon and isotope scattering, and FourPhonon's rates of four-phonon scattering. The force constants were fitted to the forces of VASP's r²SCAN+rVV10 in 124 randomly displaced supercells, with Born charges found by perturbation theory in our DFT code with r²SCAN. VASP repeated the displaced supercells, on our DFT code's structure, and its restoring forces differ by 0.7%. The whole fit was made again, to its forces alone.", "It is 0.79 in the plane of a and b, and 0.44 along c.", "The heat capacity is 1.40 MJ/(m³ K). In displacements as large as classical thermal motion's, the cubic forces are 23% of the harmonic ones. The strongest bonds set that figure, which says little of a loosely held atom. Over all the modes, most of which carry little heat, the phonons' widths are on average 2.9% of their frequencies, and would be 1.8% without four-phonon scattering. Four-phonon collisions make 25% of the scattering of those that carry the heat.", "Half of the heat is carried by phonons below 23 cm⁻¹, and nine tenths below 70, in a spectrum that reaches 339 and whose widest gap runs from 94 to 284. Half is carried by free paths of over 8.3 nm, in modes that hold 3.1% of the heat capacity. Half is carried by phonons that are faster than 0.96 km/s, and half by those that live longer than 7.7 ps. These medians follow whichever modes still carry the heat, so more scattering can raise them.", "It would be 38% higher without four-phonon scattering, the same with one isotope of each element, and 2% lower by relaxation times, which treat every collision as resisting the flow. Tunnelling between modes gives 11% of it, or 0.07 W/(m K), which is left out of the shares of the heat above. Our own correction for the longest sound waves, which phono3py's mesh samples poorly, gives 5% of it. In grains of 100 nm, whose walls scatter every phonon, it is 0.60 W/(m K), or 90% as much. That includes 0.07 W/(m K) of tunnelling, which was calculated again with the walls' scattering added to the modes' widths. Tunnelling isn't calculated again for the mean values without four-phonon scattering and with one isotope of each element, but is held at 0.07 W/(m K).", "Any Born charges are our DFT code's, and the same programs solved the Boltzmann equation for both."], "run_times": {"this_calculation": ["phono3py and FourPhonon, phonon Boltzmann transport with three-phonon scattering and randomly sampled four-phonon processes, after a fit of force constants to given forces (6 atoms, 1,815 three-phonon q-points): 2.9 min on 16 vCPUs (AMD EPYC)."]}}], "notes_on_the_results": {"notes": ["The conductivity would be 42% higher without four-phonon scattering, and 2% lower in the relaxation-time approximation.", "Our own correction for the longest sound waves, which phono3py's mesh samples poorly, gives 5% of the conductivity.", "The grains' walls are taken to scatter every phonon. The conductivity in grains includes 0.07 W/(m K) of tunnelling, which was calculated again with the walls' scattering added to the modes' widths. The values by axis within one grain include tunnelling.", "Tunnelling isn't calculated again for the mean values without four-phonon scattering and with one isotope of each element, but is held at 0.07 W/(m K).", "By the fitted force constants, the lowest optical mode at Γ is 49 cm⁻¹, moving the atoms mostly perpendicular to c, with 100% of its kinetic energy on Au; and the lowest mode of the waves that double the cell, at L, is 24 cm⁻¹, moving the atoms mostly perpendicular to c, with 76% of its kinetic energy on Au, 14% on Cs and 10% on S. Under 40 cm⁻¹ the fit can be off by tens of cm⁻¹, and can hide a weak instability. A mode can be low because its atoms are heavy, so these shares needn't show which atom is held most loosely.", "A separate calculation of its harmonic spectrum, by frozen waves, found no imaginary mode at its own wavevectors.", "The remaining notes are on the crystal's structure and ground state.", "Learned potentials relaxed some other structures of this formula and put them higher, and DFT didn't calculate them, so one may still be lower."]}, "run_times": {"this_property": ["Our DFT code, r²SCAN+rVV10 single point, 76 runs: from 7 s (18 atoms, 24 k-points) to 17 s (30 atoms, 12 k-points) on 16 vCPUs (AMD EPYC), summing to 13 min.", "Our DFT code, r²SCAN+rVV10 single point, 52 runs: from 11 s (18 atoms, 12 k-points) to 21 s (30 atoms, 6 k-points) on 4 vCPUs (AMD EPYC), summing to 14 min.", "Our DFT code, r²SCAN DFPT permittivity and Born charges with their ground state (6 atoms, 150 k-points, further k-points of its own for the field's response): 17 s on 16 vCPUs (AMD EPYC).", "phono3py and FourPhonon, phonon Boltzmann transport with three-phonon scattering and randomly sampled four-phonon processes, after a fit of force constants to given forces (6 atoms, 1,815 three-phonon q-points): 3.5 min on 16 vCPUs (AMD EPYC)."]}}